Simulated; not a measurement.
{"property": "core-level binding energies and their shifts (XPS)", "surface": "amorphous Al₂O₃ with 7.2 OH per nm²", "species": "InMe3 (trimethylindium), adsorbed whole. Its In is bonded to 1 O of the surface. Within the slab 1 O–H bond opened and 1 O–H bond formed.", "structure_from": "r²SCAN+rVV10 in our DFT code relaxed it, after a search with a learned potential. It's the lowest structure found in which the adsorbate stays whole, but the search also met a lower product of a reaction. In that functional it lies at -1.33 eV from the clean slab and the free adsorbate.", "series": ["Core levels after adsorption of the compounds MMe3 on amorphous Al₂O₃ with 7.2 OH per nm², changing the central atom M", "Core levels after adsorption of InMe3 on hydroxylated amorphous oxides, changing the oxide", "Core levels after adsorption of InMe3 on hydroxylated Al₂O₃, changing its form and face", "Core levels after adsorption of InMe3 on amorphous Al₂O₃, changing how the surface is ended"], "slab": "The slab was cut from a glass that the learned potential PET-MAD-S 1.6 quenched from the melt, and that r²SCAN+rVV10 relaxed to zero stress. Its lower part is held, and carries three split water molecules. That potential placed the water, and annealed the slab, and r²SCAN+rVV10 then chose among several forms. Here its cell has 36 Al, 61 O, 23 H, In and 3 C in all, on 1.11 nm², which makes 0.90 of the added species per nm². This is one patch of 1.1 nm² of one glass, whose sites differ from each other and from other patches'. The clean face is metastable, as a rearranged form of a slab of 111 atoms lies about 1.0 eV lower in r²SCAN+rVV10.", "definition": "A binding energy is the energy that takes one electron out of that atom's core shell, with the other electrons relaxed and the nuclei held, as in the main line of an X-ray photoelectron spectrum (XPS). It counts from the clean face's vacuum level, with the substrate's own lines held where they are on the clean face, as spectra are aligned in practice. A measured spectrum counts from the sample's Fermi level, and so lies several eV lower, so it's the distances between the lines here, the substrate's included, that compare with one. A shift is this line less the other, so that a positive one is a higher binding energy. Its initial-state part is the change in the depth of the shell's Kohn–Sham level without a hole, and its final-state part is the rest, which is negative where the hole is better screened. Satellites, multiplets and vibrations are left out.", "method": "Plane-wave PAW DFT in VASP 6.6.1, in r²SCAN, HSE06 and PBEsol, all on that one structure, with a cutoff of 450 eV, real-space projectors, Gaussian smearing of 0.05 eV, the Γ point, and the Coulomb kernel cut off across the vacuum. The PAW files are Al_GW, O, H, In_d and C. Each energy is the difference of two self-consistent total energies, with and without the hole (ΔSCF). The hole is spherical and has no spin, and the rest of the core is frozen. The runs have no spin. The electron leaves the slab. Our own classical correction turns the thin slab, with a hole in every cell, into a thick solid with one hole. It treats the hole as a charge in a layered dielectric (after Komsa and Pasquarello, Phys. Rev. Lett. 110, 095505, 2013), whose permittivity is the slab's own answer to a field in r²SCAN. With a hole the bands' fillings are held, with few or no empty bands, so VASP's warnings of too few bands and of their order are expected. The energy is minimised until a step gains under 3 meV, or for at most 16 steps (twice, if those still gain over 30), in PBEsol from the ground state's orbitals, and then in each other functional from the last one's. That aims at the state which grows out of the ground state, though where the hole pulls an empty level down, electrons can drift into it. Charges are Bader's, from critic2, and count the hole's own. They're only a rough guide to a shift, since a hole makes its atom's basin swell, and the border between two atoms of one element moves easily. So a species' gain of Bader electrons overstates what the hole draws from the slab, most of all where its atom is bonded to the surface. A bond here is a distance within about 0.4 Å of the sum of two covalent radii.", "scale": "The calculation gives only differences, so each functional is made to match one measured line of each element, which no shift depends on: In 3d5/2 at 443.9 eV from the Fermi level in indium (as given by the X-Ray Data Booklet), with HSE06 made to match r²SCAN on InMe3 gas instead; C 1s at 290.84 eV in CH4 gas (as given by Wang and Chong, 2025); O 1s at 539.9 eV in H2O gas (as given by Ozaki et al., 2016); Al 2p3/2 at 72.7 eV from the Fermi level in aluminium (as given by Preobrajenski et al., 2021), with HSE06 made to match r²SCAN on AlCl3 gas instead. ", "known_errors": "Our lab check was on OH, water and small molecules on oxides, half of them on TiO₂. r²SCAN missed 14 measured shifts between two lines of one element in one sample by 0.30 eV on average, or 11% of their mean size (HSE06 by 0.31 eV and PBEsol by 0.29 eV), and by 1.1 at most, and had the right sign in 14 of the 14 of 0.2 eV or more. It missed 4 distances between lines of unlike elements by 0.34 eV on average, or 0.16% (HSE06 by 0.26 eV and PBEsol by 0.53 eV), and by 0.5 at most. That met our own marks. It had no case like this one, with such a species on this sort of substrate, so these values' errors may be larger. The scale of In and Al is set in a metallic crystal, and carries over to other materials less well. On such scales r²SCAN's binding energies of gases were off from measurements by -0.1 to +0.1 eV for Sn, -1.2 to -0.3 eV for Ti, -1.1 to -0.3 eV for Cr, +0.3 to +0.4 eV for Fe and +0.2 to +0.9 eV for Co (at most 0.3%), and no other element was tested. A distance between such a line and another element's has that error too, and shifts between like compounds should be surer. On the molecules by which we chose the PAW files, r²SCAN's shifts differed on average from those of all-electron PySCF, whose whole core relaxes, by 0.04 eV for In (2%; 3 molecules; 0.08 eV in the final-state part alone), 0.05 eV for C (1%; 10 molecules; 0.03 eV in the final-state part alone), 0.03 eV for O (2%; 8 molecules; 0.05 eV in the final-state part alone) and 0.15 eV for Al (6%; 6 molecules; 0.09 eV in the final-state part alone). In tests on a few insulators and semiconductors, a line moved by 0.03 eV on average and 0.16 at most with the holes twice as far apart, at the same coverage (21 holes, in PBEsol); by 0.03 eV on average and 0.10 at most with a thicker slab (9 holes, in PBEsol); by 0.01 eV on average and 0.08 at most with a finer k-mesh (15 holes, in PBEsol); by 0.03 eV on average and 0.13 at most with a cutoff of 600 eV and exact projectors (9 holes, in r²SCAN). Between our thin slabs of one compound, the distance of the substrate's own lines from each other varies by up to about 0.4 eV (0.7 in SrTiO₃). No shift of a surface species from a free molecule was checked against measurements, and such a one also has the error of the face's vacuum level. The lines are for this coverage, and include the field of the species in the other cells. In three PBEsol tests outside metals, a quarter of the coverage moved a line by 0.14 to 0.37 eV, or 14 to 27% of the species' change to the vacuum level. A line also depends on its structure: bonds 0.02 Å shorter moved one molecule's Hf 4f by 0.22 eV.", "substrate": {"about": "Its own lines are of a hole on one atom near the clean slab's middle, which is only 5 Å under its outermost atoms, moved by their initial-state shifts to the mean of that element's atoms there.", "binding_energy_eV": {"Al 2p3/2": {"r²SCAN": 79.2, "HSE06": 79.16, "PBEsol": 78.93}, "O 1s": {"r²SCAN": 536.03, "HSE06": 535.99, "PBEsol": 536.04}}, "standard_deviation_of_those_atoms'_levels_in_r²SCAN_eV": {"Al": 0.38, "O": 0.44}, "electronic_permittivity_in_the_slab's_middle_in_r²SCAN": 2.8, "change_of_the_vacuum_level_from_the_clean_face's_in_r²SCAN_eV": 0.41}, "lines": [{"line": "In 3d5/2", "atom": "In1", "which_is": "In in InMe3, bonded to 3 C, and to O of the surface", "atoms_like_it_with_itself": 1, "bond_lengths_ang": {"C": [2.18, 2.19, 2.2], "surface O": [2.29]}, "height_over_the_clean_face's_outermost_heavy_atom_ang": 1.0, "binding_energy_eV": {"r²SCAN": 448.51, "HSE06": 448.49, "PBEsol": 448.46}, "shifts": [{"from": "free InMe3's In bonded to 3 C", "eV": {"r²SCAN": -1.99, "HSE06": -2.0, "PBEsol": -2.04}, "initial-state_part_in_r²SCAN_eV": -1.07, "final-state_part_in_r²SCAN_eV": -0.92}], "in_r²SCAN": {"bader_charge_without_and_with_the_hole_e": [1.3, 1.67], "species'_gain_of_bader_electrons_with_the_hole": 0.12, "correction_for_the_hole's_images_already_included_eV": 3.16}}, {"line": "C 1s", "atom": "C2", "which_is": "C in InMe3, bonded to 3 H and In", "atoms_like_it_with_itself": 3, "bond_lengths_ang": {"H": [1.09, 1.09, 1.09], "In": [2.19]}, "height_over_the_clean_face's_outermost_heavy_atom_ang": 0.5, "binding_energy_eV": {"r²SCAN": 287.92, "HSE06": 287.94, "PBEsol": 287.97}, "shifts": [{"from": "free InMe3's C bonded to 3 H and In", "eV": {"r²SCAN": -1.43, "HSE06": -1.44, "PBEsol": -1.5}, "initial-state_part_in_r²SCAN_eV": -0.54, "final-state_part_in_r²SCAN_eV": -0.89}], "in_r²SCAN": {"bader_charge_without_and_with_the_hole_e": [-0.4, -1.2], "species'_gain_of_bader_electrons_with_the_hole": 0.08, "range_of_the_like_atoms'_initial-state_shifts_from_this_one_eV": [-0.15, 0.13], "correction_for_the_hole's_images_already_included_eV": 3.1}}, {"line": "O 1s", "atom": "O3", "which_is": "surface O bonded to H and Al, and to In of the species", "atoms_like_it_with_itself": 1, "bond_lengths_ang": {"H": [0.96], "Al": [1.77], "species In": [2.29]}, "height_over_the_clean_face's_outermost_heavy_atom_ang": 0.0, "binding_energy_eV": {"r²SCAN": 536.92, "HSE06": 536.87, "PBEsol": 536.86}, "shifts": [{"from": "the substrate's own line", "eV": {"r²SCAN": 0.89, "HSE06": 0.88, "PBEsol": 0.82}, "initial-state_part_in_r²SCAN_eV": 0.2, "final-state_part_in_r²SCAN_eV": 0.69}], "in_r²SCAN": {"bader_charge_without_and_with_the_hole_e": [-1.4, -0.84], "correction_for_the_hole's_images_already_included_eV": 3.03}}, {"line": "O 1s", "atom": "O4", "which_is": "surface O bonded to H and 2 Al", "atoms_like_it_with_itself": 1, "bond_lengths_ang": {"H": [1.02], "Al": [1.78, 1.79]}, "hydrogen_bonds": ["donated to O, 1.59 Å from the H"], "height_over_the_clean_face's_outermost_heavy_atom_ang": -2.5, "binding_energy_eV": {"r²SCAN": 537.78, "HSE06": 537.76, "PBEsol": 537.68}, "shifts": [{"from": "the substrate's own line", "eV": {"r²SCAN": 1.75, "HSE06": 1.77, "PBEsol": 1.63}, "initial-state_part_in_r²SCAN_eV": 1.27, "final-state_part_in_r²SCAN_eV": 0.48}], "in_r²SCAN": {"bader_charge_without_and_with_the_hole_e": [-1.58, -0.92], "correction_for_the_hole's_images_already_included_eV": 2.76}}, {"line": "O 1s", "atom": "O5", "which_is": "surface O bonded to 3 Al", "atoms_like_it_with_itself": 1, "bond_lengths_ang": {"Al": [1.8, 1.8, 1.94]}, "hydrogen_bonds": ["accepted from O, 1.59 Å from the H"], "height_over_the_clean_face's_outermost_heavy_atom_ang": -2.9, "binding_energy_eV": {"r²SCAN": 536.04, "HSE06": 535.99, "PBEsol": 536.1}, "shifts": [{"from": "the substrate's own line", "eV": {"r²SCAN": 0.01, "HSE06": 0.0, "PBEsol": 0.05}, "initial-state_part_in_r²SCAN_eV": -0.04, "final-state_part_in_r²SCAN_eV": 0.05}], "in_r²SCAN": {"bader_charge_without_and_with_the_hole_e": [-1.63, -0.93], "correction_for_the_hole's_images_already_included_eV": 2.74}}], "agreement_of_the_functionals": {"shifts_whose_sign_they_agree_on": 4, "shifts_whose_sign_they_disagree_on": 0, "other_shifts_within_0.1_eV_of_zero_in_one_or_more": 1, "their_mean_span": "0.08 eV, or 6% of the shifts' mean size"}, "clean_face's_top_atoms'_binding_energies_in_r²SCAN_eV": ["O bonded to H and 2 Al, 1.3 Å deep: 537.32", "O bonded to H and 2 Al, 2.4 Å deep: 537.54", "O bonded to H and Al, 0.0 Å deep: 536.31", "O bonded to H and Al, 0.5 Å deep: 537.19", "O bonded to H and 3 Al, 2.9 Å deep: 537.35", "O bonded to 3 Al, 2.8 Å deep: 535.97", "O bonded to 3 Al, 2.8 Å deep: 536.76", "O bonded to 2 Al, 2.5 Å deep: 535.84"], "structure": {"about": "In Å, with z along the outward normal. The atoms with lines are numbered, and the rest of the species and the slab's nearest atoms follow.", "cell_ang": [[10.363, 0.0, 0.0], [-0.074, 10.699, 0.0], [0.0, 0.0, 25.0]], "atoms": ["In1 0.00 0.00 0.00", "C2 0.26 2.12 -0.49", "O3 -2.03 -0.47 -0.95", "O4 0.87 0.74 -3.46", "O5 -1.52 -0.11 -3.82", "C -0.70 -0.56 1.99", "H -1.10 -1.57 1.99", "H -1.48 0.13 2.34", "H 0.11 -0.52 2.72", "C 1.14 -1.50 -1.13", "H 1.30 -2.41 -0.54", "H 2.10 -1.11 -1.46", "H 0.55 -1.77 -2.01", "H -0.55 2.42 -1.16", "H 0.20 2.73 0.41", "H 1.22 2.30 -0.97", "H -2.57 -0.68 -0.19", "H -0.07 0.36 -3.38", "Al -2.89 -0.48 -2.50", "Al 0.53 2.43 -3.93", "Al 1.78 -0.44 -4.44", "Al -2.39 1.35 -4.41", "Al -1.35 -1.77 -4.51", "H 2.04 -3.37 -2.43", "O -2.69 -2.16 -3.29", "O -3.46 1.17 -2.89", "H 1.33 -5.90 -0.99", "O -1.17 2.53 -3.70", "O 3.35 -1.07 -3.76", "O 0.57 -1.53 -4.95", "O 2.77 0.60 -5.44", "O 1.78 3.58 -3.38", "O 2.15 -3.63 -3.37", "O -4.49 -1.41 -1.92", "O -2.35 -1.67 -6.03", "O 1.40 -5.12 -1.55", "O 0.75 2.66 -5.67", "H -5.29 -1.08 -1.51", "O -2.02 1.55 -6.28", "H -0.76 -5.44 -2.13"]}, "run_times": ["the ground state of a slab in VASP, in PBEsol and then r²SCAN and then HSE06, with its answer to a field (124 atoms): 788 s on 16 vCPUs (AMD EPYC).", "a core hole of a slab in VASP, in PBEsol and then r²SCAN and then HSE06, 5 runs (124 atoms): 395 to 546 s each on 16 vCPUs (AMD EPYC, Intel Xeon)."]}